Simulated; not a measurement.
{"formula": "Rb3K2IO6", "space_group": "C2/m", "property": "Bader charges", "method": {"name": "r²SCAN, with Bader's analysis of the density", "program": "our DFT code", "known_error": "In our tests on over 100 crystals, our DFT code's and VASP's mean charges of an element differed by 0.01 e in the median, and by about 0.3 e at most, in perchlorates, where our DFT code's match a calculation with all the electrons."}, "notes": ["A Bader charge is not an oxidation state: in a salt it's usually smaller, and in an alloy it also counts how the atoms share the space.", "Our own script averages the atoms' charges, and gives any maximum of the density on a bond between two like atoms of a non-metal or metalloid to those atoms.", "The values leave out spin–orbit coupling.", "The remaining notes are on the crystal's structure and ground state.", "The gap in r²SCAN is typically 20 to 30% too narrow, by our tests."], "values": {"mean_charges_e": {"Rb": 0.84, "K": 0.83, "I": 3.52, "O": -1.28}, "mean_basin_volumes_Å3": {"Rb": 25.7, "K": 19.2, "I": 8.9, "O": 16.0}}, "structure": {"cell": {"a": 6.507, "b": 11.102, "c": 6.475, "beta": 109.46}, "sites": [["Rb", "2a", 0, 0, 0], ["Rb", "4g", 0, 0.3252, 0], ["K", "4h", 0, 0.1653, 0.5], ["I", "2d", 0, 0.5, 0.5], ["O", "4i", 0.3229, 0, 0.6842], ["O", "8j", 0.1814, 0.378, 0.6794]], "relaxed_in": "r²SCAN", "starting_structure": "a calculated one from the Alexandria database"}, "ground_state": {"method": "r²SCAN", "program": "our DFT code", "energy_above_hull_meV_per_atom": 1, "magnetic_order": "none"}, "run_times": {"this_property": ["Our DFT code, r²SCAN single point with Bader charges (12 atoms, 192 k-points): 29 s on 4 vCPUs (Intel Xeon)."]}}